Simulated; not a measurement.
{"formula": "Sr3ScIn4", "space_group": "P4/mmm", "property": "orbital make-up of the electronic states", "method": {"name": "r²SCAN, with Löwdin's projections of the states", "program": "our DFT code", "known_error": "In our tests on 61 crystals, our DFT code and VASP agreed within 0.05 eV on a centre and 1 point on a share nine times in ten, but another choice of orbitals often changes a share by 10 to 60% of itself, and typically moves a centre by 0.1 eV, or by 0.3 for an early metal's d and 0.7 for a metal's p."}, "notes": ["Our DFT code projects the states on free atoms' orbitals, made orthogonal by Löwdin's method, and our own script averages over energy, so counts and shares are approximate.", "A shell's centre is the mean energy of the middle 80% of its filled states, over all its element's atoms, and its marks are the means around their 10% and 90% points. Its count includes its share of the bonds, so a formally empty shell has one too.", "Energies are from the Fermi level, and states are counted down to −17 eV. A shell may have gaps between its marks, so its centre is a mean and needn't be a level. Weight in a distant band can pull a mark far out, and the centre too.", "Densities of states are of both spins, and are converged to about 5%, except beside narrow peaks and in dips. Those at the Fermi level are averaged over about 0.1 eV, so beside a steep edge they take in its tail.", "The rest of the states lies in shells that aren't named, such as most elements' outer s, or in no orbital, as between the atoms. Most metals' empty p shells aren't projected on, so their neighbours' counts and shares take in part of that weight.", "The empty d shell of Sr is projected on for the shares, and not for the counts.", "The d shells of Sr and Sc are wide enough to take in part of the neighbours' states, so their weight in the filled states and at the Fermi level can be too high.", "These states are calculated without spin–orbit coupling, which would split In 5p."], "values": {"filled_shells": {"Sc 3d": {"electrons_per_atom": 1.7, "centre_eV": -1.54, "lower_mark_eV": -5.0, "upper_mark_eV": -0.2}, "In 5s": {"electrons_per_atom": 1.5, "centre_eV": -5.3, "lower_mark_eV": -6.8, "upper_mark_eV": -2.7}, "In 5p": {"electrons_per_atom": 2.6, "centre_eV": -1.54, "lower_mark_eV": -4.4, "upper_mark_eV": -0.4}}, "states_at_the_fermi_level_per_eV_per_atom": 0.56, "mean_states_per_eV_per_atom_in_ranges_from_the_fermi_level": {"−1.5 to 0 eV": 0.67, "−0.3 to 0 eV": 0.55, "0 to 0.3 eV": 0.5, "0 to 1.5 eV": 0.74}, "shares_at_the_fermi_level_percent": {"In 5p": 45, "Sr 4d": 27, "Sc 3d": 21, "In 5s": 4, "the rest": 4}, "states_at_the_fermi_level_per_eV_per_atom_of_its_element": {"Sr 4d": 0.4, "Sc 3d": 0.93, "In 5s": 0.039, "In 5p": 0.5}}, "structure": {"cell": {"a": 3.831, "c": 16.453}, "sites": [["Sr", "1a", 0, 0, 0], ["Sr", "2g", 0, 0, 0.2675], ["Sc", "1b", 0, 0, 0.5], ["In", "2h", 0.5, 0.5, 0.1346], ["In", "2h", 0.5, 0.5, 0.4044]], "relaxed_in": "r²SCAN", "starting_structure": "a calculated one from the Alexandria database"}, "ground_state": {"method": "r²SCAN", "program": "our DFT code", "energy_above_hull_meV_per_atom": 45, "magnetic_order": "none"}, "notes_on_the_results": {"notes": ["Within 1.5 eV of the Fermi level the density of states, per eV and atom and averaged over about 0.1 eV, is highest (0.96) at +1.05 eV. Within 1.5 eV of the Fermi level it is lowest (0.41) at +0.30 eV."]}, "run_times": {"this_property": ["Our DFT code, r²SCAN single point with density of states, 2 runs (8 atoms, 243 k-points, 1,156-point k-mesh for the density of states): 13 to 16 s each on 16 vCPUs (AMD EPYC).", "Of these, the runs added for the analysis of the shells (methods run: r²SCAN) used 3.5 vCPU-minutes.", "Of these, the runs added for the analysis of the Fermi level (methods run: r²SCAN) used 4.3 vCPU-minutes.", "A calculation may also rest on runs that weren't added for it."]}}